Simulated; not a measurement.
{"formula": "PtSbAs", "space_group": "P2_1/c", "property": "optical response and colour of a metal", "method": {"name": "r²SCAN", "program": "dft", "known_error": "In our tests on 21 metals, its reflectance near 633 nm missed the measured one by 4 percentage points in the median, but by 19 to 28 in copper, TiN and AuAl₂, and in an earlier test by 38 in VN."}, "notes": ["The spectrum is that of independent particles, without local fields or spin–orbit coupling. The free electrons' damping isn't calculated, but taken as 0.1 eV. The transitions between bands are smeared by 0.1 eV, and their lifetimes, which would smooth peaks and dips, are left out.", "A reflectance is a flat surface's at normal incidence, and the colour is that of its mirror reflection in daylight. They and ε are means over polarisations. The film is free-standing and has that mean ε, and the sunlight is AM1.5G. The sphere is far smaller than the wavelength, and a value for a range is a mean over photon energy.", "The lowest plasmon is taken as the first energy at which ε₁ rises through zero with an ε₂ under 2, or under 5 if that zero is sharp. The strongest peak of energy loss can lie far higher. Over 8 eV ε₁ often grazes zero, so the plasmon can be many eV wide, and another zero could have counted. Its energy hasn't been tested against measurement."], "caution": "The crystal's structure or ground state is in some doubt; see the notes after the results.", "values": {"unscreened_plasma_energy_of_free_electrons_eV": 2.42, "least_unscreened_plasma_energy_over_polarisations_eV": 2.2, "polarisation_of_plasmon_and_onset": "in the direction in which the crystal conducts best", "lowest_plasmon_eV": 18.98, "interband_onset_eV": null, "reflectance_percent": {"450 nm": 55, "550 nm": 53, "633 nm": 53, "650 nm": 52}, "permittivity_at_633_nm": {"ε1": 20, "ε2": 25}, "interband_ε2": {"0.5 eV": 4.9, "0.75 eV": 6.7, "1 eV": 6.3, "1.25 eV": 15, "1.5 eV": 21, "2 eV": 25, "3 eV": 25, "5 eV": 9.4}, "colour_CIELAB": {"L*": 78, "a*": 0, "b*": -2, "C*": 2}, "sunlight_absorbed_by_an_opaque_piece_percent": 49, "daylight_through_a_10_nm_film_percent": 16, "width_of_hyperbolic_range_eV": 0.0, "absorption_of_a_small_sphere_in_water_um2_per_um3": {"400 to 700 nm": 7.8, "700 to 1350 nm": 2.1}, "mean_interband_ε2_from_800_to_2500_nm": 11}, "structure": {"cell": {"a": 6.461, "b": 6.27, "c": 6.468, "beta": 103.78}, "sites": [["Pt", "4e", 0.2386, 0.0091, 0.2455], ["Sb", "4e", 0.3496, 0.6225, 0.1494], ["As", "4e", 0.1411, 0.1281, 0.8587]], "relaxed_in": "r²SCAN", "starting_structure": "a calculated one from the Alexandria database"}, "ground_state": {"method": "r²SCAN", "program": "dft", "energy_above_hull_meV_per_atom": 42, "magnetic_order": "none"}, "notes_on_the_results": {"notes": ["The free electrons' plasma energy is 2.42 eV (2.7 at 45° from a, 2.4 along b and 2.2 at 31° from c). The plasmon is given for light polarised in the direction in which the crystal conducts best. That polarisation's ε₁ first rises through zero at 0.49 eV, but with an ε₂ of 10 that is too damped to count as a plasmon. The lowest zero that is sharp, or has little loss, is the plasmon at 18.98 eV.", "Up to 8 eV, the mean ε₂ of the transitions between bands has a local peak of 27 at 2.6 eV. For light polarised in the direction in which the crystal conducts best, the ε₂ of the transitions between bands is already over 1 at 0.3 eV, the lowest energy that is looked at, so no onset is given. A clear window, in which it stays under 1 just above the plasmon, is looked for only where the plasmon lies under 5 eV.", "At 633 nm, depending on the polarisation, the reflectance runs from 50 to 54%, a contrast of 5 points by the unrounded values.", "The absorption of a small sphere of it in water has no strong, clear peak between 0.5 and 5 eV, but rises to 57 μm² per μm³ by 5 eV. The sphere's plasmon needs ε₁ near −3.5 and a small ε₂.", "From 3.06 eV to 3.29 eV, ε₁ is negative for one polarisation and positive for another, and that is the widest of several such stretches. But to count as hyperbolic it has to be larger in size than ε₂ in both, and no such range is 0.05 eV wide. Within that stretch it comes nearest at 3.15 eV, where ε is −2.3 + 28i along b and 1.9 + 25i at 34° from c.", "The remaining notes are on the crystal's structure and ground state.", "Another structure of this formula, one built by analogy with a form of PtBiSb, in space group P2_13, lies 24 meV per atom below the crystal."]}, "run_times": {"this_property": ["r²SCAN single point with independent-particle optics (12 atoms, 240 k-points, 120-point k-mesh for the optics, 191 bands, k·p interpolation between the k-points): 46 s on 16 vCPUs (Intel Xeon)."]}}